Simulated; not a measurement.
{"formula": "CrSnF4", "space_group": "I4_1md", "property": "effective masses", "method": {"name": "r²SCAN+U without spin–orbit coupling or phonons, as the bare bands' conductivity masses, averaged over each edge's carriers at 300 K", "program": "The DFT code and BoltzTraP2 26.3.1"}, "notes": ["A carrier's mass is the harmonic mean over directions.", "The distance to the next band is the least at one k-point, among the states within 0.1 eV of the edge.", "A density-of-states mass is that of one band with both spins which would hold as many carriers.", "The moments are held in their order, which a real crystal may have lost at 300 K. Another order, even of nearly the same energy, can halve or double a heavy mass.", "Values are capped at 50 mₑ. A heavier mass is only rough, and the interpolation's noise can make it far too light.", "These masses can depend strongly on the U, and with the same U two codes differed by a quarter in one of our tests. Real carriers in such a crystal may hop as small polarons, which are left out.", "Coordinates of k are in the reciprocal axes of the conventional cell.", "The remaining notes are on the crystal's structure and ground state.", "In our tests on five chlorides and bromides, the gap in r²SCAN with a U was up to 1.5 eV too narrow. We have tested no fluoride, whose gap may be several eV too narrow.", "r²SCAN+U can choose the wrong magnetic order, or give one to a crystal that really has none."], "caution": "Some of these results are doubtful; see the notes after them.", "values": {"electron_mass_mₑ": 3.1, "electron_masses_by_direction_mₑ": {"in the ab plane": 2.7, "along c": 4.6}, "electron_density_of_states_mass_mₑ": 2.9, "effective_density_of_conduction_states_at_300_K_per_cm3": 1.2e+20, "conduction_bottom_at": "near k = (0, 0, 0.33)", "distance_to_the_next_conduction_band_of_its_spin_eV": 0.43, "distance_to_the_conduction_bottom_of_the_other_spin_eV": 0.73, "hole_mass_mₑ": 12, "hole_masses_by_direction_mₑ": {"in the ab plane": "over 50", "along c": 4.6}, "hole_density_of_states_mass_mₑ": 15, "effective_density_of_valence_states_at_300_K_per_cm3": 1.5e+21, "valence_top_at": "zone-boundary point k = (0, 0, 1)", "distance_to_the_next_valence_band_of_its_spin_eV": 0.0, "distance_to_the_valence_top_of_the_other_spin_eV": 1.83}, "structure": {"cell": {"a": 7.194, "c": 7.246}, "sites": [["Cr", "4a", 0, 0, 0], ["Sn", "4a", 0, 0, 0.4953], ["F", "8b", 0, 0.2758, 0.0296], ["F", "8b", 0, 0.3216, 0.4916]], "relaxed_in": "r²SCAN+U (U = 1 eV on Cr)", "starting_structure": "a calculated one from the Alexandria database"}, "ground_state": {"method": "r²SCAN+U", "program": "dft", "energy_above_hull_meV_per_atom": 211, "magnetic_order": "ferromagnetic"}, "notes_on_the_results": {"notes": ["Holes, whose edge lies at the zone-boundary point k = (0, 0, 1): 58 mₑ in the ab plane and 4.60 along c, with a harmonic mean of 11.9. Their density-of-states mass, that of one band with both spins which would hold as many carriers as all their valleys do, is 15.3 mₑ. Two bands of one spin meet at the edge, to within 5 meV. The other spin's edge lies about 1.83 eV lower.", "HSE06 puts the conduction bottom at zone-boundary point k = (0.5, 0, 0.5), so the electrons' masses may differ from these.", "The gap of these bands, 1.58 eV, is well under HSE06's, 3.47, but HSE06 can overstate the gaps of such compounds, so either may be the nearer.", "The remaining notes are on the crystal's structure and ground state.", "Another structure of this formula, one from Alexandria in space group C2/c, lies 129 meV per atom below the crystal."], "on_the_method": {"known_error": "We have no test on magnets or on bands as narrow as its electrons' and holes', whose masses depend strongly on the functional and the U, and whose real carriers often hop as small polarons."}}, "run_times": {"this_property": ["r²SCAN+U single point with band energies, 4 runs (12 atoms, 6×6×6 k-mesh, spin-polarised): from 15 s (bands at 36 k-points) to 50 s (bands at 320 k-points) on 16 vCPUs (AMD EPYC), summing to 2.2 min.", "r²SCAN+U single point with band energies (12 atoms, 6×6×6 k-mesh, bands at 1 k-point, spin-polarised): 23 s on 4 vCPUs (AMD EPYC).", "BoltzTraP2, band interpolation and Boltzmann transport (12 atoms, 4 bands, 193 irreducible k-points): 4 s on 4 vCPUs (AMD EPYC).", "Together these used 37 vCPU-minutes."]}}